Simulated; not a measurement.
{"formula": "LaMgGa2", "space_group": "Pnma", "property": "electric field gradients and quadrupole couplings", "method": {"name": "r²SCAN", "program": "dft", "known_error": "In our tests on 74 crystals, 83 quadrupole couplings of various elements lay typically 10% from the measured ones, and within 25% four times in five, though small ones can be far off."}, "notes": ["The gradients are for atoms at rest. Vzz is the tensor's principal value of largest size. A coupling is the size of eQVzz/h, for the isotope's tabulated quadrupole moment Q (Stone, IAEA, INDC(NDS)-0833, 2021). A site's number counts its element's sites in the structure's order."], "caution": "Some of these results are doubtful; see the notes after them.", "structure": {"cell": {"a": 14.65, "b": 4.382, "c": 11.681}, "sites": [["La", "4c", 0.0577, 0.25, 0.2397], ["La", "4c", 0.3019, 0.25, 0.4652], ["Mg", "4c", 0.0601, 0.25, 0.5536], ["Mg", "4c", 0.3093, 0.25, 0.165], ["Ga", "4c", 0.0297, 0.25, 0.9645], ["Ga", "4c", 0.1115, 0.25, 0.7802], ["Ga", "4c", 0.2834, 0.25, 0.7533], ["Ga", "4c", 0.3673, 0.25, 0.9392]], "relaxed_in": "r²SCAN", "starting_structure": "a calculated one from the Alexandria database"}, "values": {"sites": {"La1": {"Vzz_1e21_V_per_m2": 4.77, "asymmetry": 0.32, "isotope": "139La", "quadrupole_coupling_size_MHz": 23.7, "highest_NQR_line_MHz": 5.04}, "La2": {"Vzz_1e21_V_per_m2": 2.98, "asymmetry": 0.03, "isotope": "139La", "quadrupole_coupling_size_MHz": 14.9, "highest_NQR_line_MHz": 3.19}, "Mg1": {"Vzz_1e21_V_per_m2": -0.8, "asymmetry": 0.18, "isotope": "25Mg", "quadrupole_coupling_size_MHz": 3.84, "highest_NQR_line_MHz": 1.14}, "Mg2": {"Vzz_1e21_V_per_m2": -0.36, "asymmetry": 0.83, "isotope": "25Mg", "quadrupole_coupling_size_MHz": 1.73, "highest_NQR_line_MHz": 0.471}, "Ga1": {"Vzz_1e21_V_per_m2": 0.77, "asymmetry": 0.8, "Vzz_axis": "at 54° to its shortest bond (to Ga)", "isotope": "69Ga", "quadrupole_coupling_size_MHz": 3.17, "highest_NQR_line_MHz": 1.75}, "Ga2": {"Vzz_1e21_V_per_m2": -1.53, "asymmetry": 0.19, "Vzz_axis": "at 86° to its shortest bond (to Ga)", "isotope": "69Ga", "quadrupole_coupling_size_MHz": 6.31, "highest_NQR_line_MHz": 3.17}, "Ga3": {"Vzz_1e21_V_per_m2": -2.41, "asymmetry": 0.04, "Vzz_axis": "at 69° to its shortest bond (to Ga)", "isotope": "69Ga", "quadrupole_coupling_size_MHz": 9.96, "highest_NQR_line_MHz": 4.98}, "Ga4": {"Vzz_1e21_V_per_m2": 1.58, "asymmetry": 0.16, "Vzz_axis": "at 28° to its shortest bond (to Ga)", "isotope": "69Ga", "quadrupole_coupling_size_MHz": 6.51, "highest_NQR_line_MHz": 3.27}}}, "ground_state": {"method": "r²SCAN", "program": "dft", "energy_above_hull_meV_per_atom": 24, "magnetic_order": "none"}, "notes_on_the_results": {"notes": ["At Ga1, a coarser mesh of k-points changes the gradient by 10%.", "At Ga2, a coarser mesh of k-points changes the gradient by 8%.", "By Löwdin's projections, Ga2's p orbital along the axis of Vzz holds 0.90 electrons, and the two across it 0.94 each on average; Ga3's p orbital along the axis of Vzz holds 0.87 electrons, and the two across it 0.86 each on average; Ga4's p orbital along the axis of Vzz holds 0.98 electrons, and the two across it 1.03 each on average. These counts move charge from anions to cations, so they compare only between sites with like neighbours, and to about 0.03 electron. In our tests an imbalance of under 0.2 electron followed the gradient poorly.", "At La1, La2, Mg1 and Mg2, a coarser mesh of k-points may change the gradient by up to a quarter, or by 0.04 × 10²¹ V/m² where it is small.", "Where the asymmetry is near 1, Vzz's sign and axis say little."]}, "run_times": {"this_property": ["r²SCAN single point with electric field gradients, 2 runs (32 atoms): 33 s (84 k-points) and 46 s (144 k-points) on 16 vCPUs (Intel Xeon).", "r²SCAN single point (32 atoms, 144 k-points): 89 s on 16 vCPUs (Intel Xeon).", "Together these used 45 vCPU-minutes."]}}